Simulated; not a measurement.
{"formula": "CsLiMnCl6", "space_group": "P312", "property": "magnetocrystalline anisotropy and orbital moments", "method": {"name": "r²SCAN with spin–orbit coupling, in the projected form, by second variation", "program": "dft", "known_error": "On insulators with first-row d³ or high-spin d⁵ ions in our tests, it missed the measured anisotropy by up to 0.35 meV per magnetic atom. On eight of those in the DFT code, second variation missed by up to 0.13 meV, which was half of that crystal's measured value, and gave the wrong sign for one with a tiny anisotropy. r²SCAN has no unique form for spins that can tilt. On 60 random magnets with small cells, in the DFT code but with older PAW data and coarser k-meshes, the spin–orbit part in its multicollinear form, which we trust less, differed from the projected form's by a median of 21%, and had the other sign for 6. In the projected form, second variation came within 10% of self-consistent runs for 56 of the 58 of those that had both."}, "notes": ["These values belong to the calculated collinear order, which may well not be the real one, and another order would have others.", "The anisotropy is for 0 K, and includes the dipolar energy.", "The remaining notes are on the crystal's structure and ground state.", "In our tests on five chlorides and bromides, the gap in r²SCAN with a U was up to 1.5 eV too narrow.", "r²SCAN+U+rVV10 can choose the wrong magnetic order, or give one to a crystal that really has none."], "caution": "Some of these results are doubtful; see the notes after them.", "structure": {"cell": {"a": 6.247, "c": 7.719}, "sites": [["Cs", "1a", 0, 0, 0], ["Li", "1d", "1/3", "2/3", 0.5], ["Mn", "1f", "2/3", "1/3", 0.5], ["Cl", "6l", 0.3772, 0.0259, 0.6723]], "relaxed_in": "r²SCAN+U+rVV10 (U = 1.7 eV on Mn)", "starting_structure": "a calculated one from the Alexandria database"}, "values": {"anisotropy_constant_MJ_per_m3": -0.022, "anisotropy_energy_meV_per_magnetic_atom": -0.035, "easy_plane_at_right_angles_to": "c", "direction_is_clear_of_the_known_error": false, "spin_magnetisation_T": 0.13}, "ground_state": {"method": "r²SCAN+U+rVV10", "program": "dft", "energy_above_hull_meV_per_atom": 72, "magnetic_order": "ferromagnetic", "kind_of_order_is_decided_in_this_method": false}, "notes_on_the_results": {"notes": ["Spin–orbit coupling is added to the collinear state by second variation. In r²SCAN the spin moments within atomic spheres are Mn 2.92 μB. This calculation leaves out the U, so its moments and gap differ from the ground state's. Without spin–orbit coupling, and on a rough k-mesh, the gap is about 1.7 eV.", "The spins come out lying in the plane at right angles to c. Along c they cost 0.0354 meV per magnetic atom more, so K = −0.0217 MJ/m³, to within about 0.0005 from the k-points and their smearing. K is less than semilocal functionals usually miss by in an insulator, so which direction is easier isn't settled.", "In meV per magnetic atom, the energy along [1 −1 0] less that along c is made of −0.0303 from spin–orbit coupling in second variation and −0.0050 from the dipolar fields between the atoms (without a sample's shape). Half the change in each element's spin–orbit energy is Cs −0.0034, Li +0.0000, Mn −0.0270, Cl +0.0002. That splits what two elements cause together equally between them, and would add up to the first part if second order were exact.", "Orbital moments projected on orthogonalised (Löwdin) atomic orbitals are all under 0.002 μB.", "The anisotropy field 2|K|/M would be 0.41 T, but no field, magnetic hardness or energy product is given as a value, since K's sign isn't settled.", "The dipolar part is summed over the spin density of the run without spin–orbit coupling. It leaves out each atom's field on itself, taking an atom to be all the points that lie nearest to it. With touching spheres as the atoms, it would be −0.0052 meV per magnetic atom, in place of −0.0050.", "In its projected form, r²SCAN sees the spin density only along the direction that is being tested, so a tilt of the spins away from that direction has no exchange field.", "The finest k-mesh has 384 points, with a smearing of 0.05 eV. The directions are compared by their free energies at that smearing. The PAW data and the cutoff, of 528 eV, are the defaults of the DFT code.", "The remaining notes are on the crystal's structure and ground state.", "The magnetic order is undecided, since the lowest states are too close to rank with confidence."]}, "run_times": {"this_property": ["r²SCAN single point (9 atoms, 48 k-points, spin-polarised): 10 s on 4 vCPUs (Intel Xeon).", "NumPy and SciPy, dipolar sum over the spin density: 7 s on 4 vCPUs (Intel Xeon).", "r²SCAN single point with force-theorem magnetic anisotropy, continued from the converged state (9 atoms, 48 k-points, 384-point k-mesh for the non-self-consistent bands, spin-polarised): 70 s on 4 vCPUs (Intel Xeon).", "Together these used 5.8 vCPU-minutes."]}}